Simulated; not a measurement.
{"formula": "Na2Mg3H8", "space_group": "C2/m", "property": "Bader charges", "method": {"name": "r²SCAN, with Bader's analysis of the density", "program": "our DFT code", "known_error": "In our tests on over 100 crystals, our DFT code's and VASP's mean charges of an element differed by 0.01 e in the median, and by about 0.3 e at most, in perchlorates, where our DFT code's match a calculation with all the electrons."}, "notes": ["A Bader charge is not an oxidation state: in a salt it's usually smaller, and in an alloy it also counts how the atoms share the space.", "Our own script averages the atoms' charges, and gives any maximum of the density on a bond between two like atoms of a non-metal or metalloid to those atoms.", "The remaining notes are on the crystal's structure and ground state.", "The gap in r²SCAN is typically 20 to 30% too narrow, by our tests."], "values": {"mean_charges_e": {"Na": 0.86, "Mg": 1.67, "H": -0.84}, "mean_basin_volumes_Å3": {"Na": 10.2, "Mg": 5.8, "H": 15.1}}, "structure": {"cell": {"a": 10.968, "b": 6.069, "c": 5.086, "beta": 110.7}, "sites": [["Na", "4i", 0.2837, 0, 0.8465], ["Mg", "2a", 0, 0, 0], ["Mg", "4h", 0, 0.2612, 0.5], ["H", "4i", 0.0961, 0, 0.413], ["H", "4i", 0.3944, 0, 0.5513], ["H", "8j", 0.1037, 0.2175, 0.8925]], "relaxed_in": "r²SCAN", "starting_structure": "a calculated one from the Alexandria database"}, "ground_state": {"method": "r²SCAN", "program": "our DFT code", "energy_above_hull_meV_per_atom": 9, "magnetic_order": "none"}, "run_times": {"this_property": ["Our DFT code, r²SCAN single point with Bader charges (13 atoms, 240 k-points): 16 s on 4 vCPUs (Intel Xeon)."]}}